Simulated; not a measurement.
{"material": "amorphous SiO₂/largely crystalline HfO₂ with an oxide layer of 75% Sn and 25% Ti", "family": "dipole layers between amorphous silica and largely crystalline hafnia", "design": {"dopant": "Ti", "codopant": "Sn", "share": 75}, "added_cations_1e14_per_cm2": {"Sn": 5.44, "Ti": 1.81}, "method": "Learned potentials made this structure. NEP89 quenched the two films, and PET-MAD relaxed them, and then, with every mass set to 25 u, melted the middle of the stack at 5000 K, held it at 3200 K for 4.5 ps, cooled it to 1400 K in 9 ps and then to 100 K, and relaxed it. r²SCAN at 500 eV (PAW, Γ point, dipole correction) then relaxed it for up to 12 steps, towards 0.12 eV/Å. Atoms tagged 0 stayed where the potentials put them, and those tagged 2 moved as one body. The undoped stacks' and crystalline oxides' values were calculated beforehand in the DFT code, with the same PAW files. A threshold shift is the vacuum step of a blank, which is the same stack with a layer of HfO₂, less this stack's.", "check_against_measurements": "This method missed its check: for six elements, differences between mean shifts were 0.32 V off, where 0.25 was allowed and predicting no change gives 0.44. That supports a large change's direction, and not its size. The other quantities are unchecked. No measured shift was compared for Sn. Measured with Ti alone, in other stacks: about +0.25 V for 1 nm of its oxide (Maeng et al., Applied Physics Letters 96, 082905, 2010).", "limits": "There is no silicon channel, gate metal or fixed charge, and the layer was put at the interface by hand. The potentials have no explicit long-range electrostatics. PET-MAD's energies favour large dipoles more than r²SCAN's do, so it probably exaggerates differences between layers. The slab's free faces can set its gap. The melt's height is fixed by an assumed volume for each oxide, which the added thickness mostly repeats.", "note": "This is one small glass. Its step scatters from glass to glass by 0.6 to 1.2 V, depending on the layer, so only the mean of many is a prediction. A state's shares are as the DFT code divides it among the atoms, and another division would give other shares.", "zero_of_the_shifts": "The blank only adds HfO₂ to HfO₂, which should shift nothing, yet its vacuum step lies 0.26 ± 0.05 V from that of the stack with no layer, for an unknown cause. So the zero of these shifts is unsure by about that much, and those from the blank were mostly more negative than the measured ones. This layer's mean shift is negative from the blank and positive from the stack with no layer, so the calculation doesn't show which way it moves a threshold.", "threshold_shift_of_all_cells_V": {"mean": -0.177, "standard_error": 0.064, "cells": 120, "mean_from_the_stack_with_no_layer": 0.059}, "r2SCAN": {"vacuum_step_hafnia_less_silica_eV": 0.502, "slab_gap_eV": 2.21, "highest_filled_state_shares": {"O": 0.95, "Si": 0.0, "Hf": 0.05, "Sn": 0.0, "Ti": 0.0}, "lowest_empty_state_shares": {"O": 0.57, "Si": 0.07, "Hf": 0.01, "Sn": 0.36, "Ti": 0.0}, "threshold_shift_V": -1.269, "largest_force_left_eV_per_angstrom": 0.081, "dopants": {"Sn": {"effective_coordination_number": 4.77, "oxygen_bond_angstrom": 2.012, "share_of_its_oxygens_on_Si": 0.46, "share_of_its_oxygens_on_Hf": 0.58}, "Ti": {"effective_coordination_number": 5.35, "oxygen_bond_angstrom": 1.952, "share_of_its_oxygens_on_Si": 0.0, "share_of_its_oxygens_on_Hf": 0.91}}, "Si_O_Si_bridges": 40, "oxygens_on_one_Si": 16, "O_O_bonds": 0}, "structure_from_the_learned_potentials": {"cell_angstrom": [10.5, 10.5, 29.0], "elements": "O Si Si O O Si Si O O Si O O O O O O Si Si O O O O O Si O O O O O Si O O Si Si Si O O O O O Si O Si O O Si O Si O O O O O O Si Si Si O Si O Si O O O O O Si Si Si O O O O O Hf O O O O O Hf O Hf O Hf O O O O Hf O O O O O Hf O Hf Hf O Hf O O Hf Hf O O O O Hf O O Hf O O Hf Hf O Hf Hf O Hf Hf O O O Hf O O O O Hf O Hf O O Hf Hf O O O O O O Sn Ti O Sn Sn O O O O O Ti O O O O O Sn O Sn O O O Sn O", "tags": "100010010110110111110011000011111010011100101100100110011100101100100111222212212121221211222221122221211212112212211212111111212112211222111111111111111111111111111111", "positions_angstrom": [[2.259, 1.586, 10.274], [0.858, 0.258, 6.43], [0.683, 7.931, 6.083], [0.767, 7.976, 7.713], [5.647, 6.337, 18.395], [5.648, 7.048, 6.337], [1.409, 3.101, 6.496], [1.672, 5.044, 12.966], [6.904, 7.275, 5.285], [5.116, 0.717, 9.307], [10.12, 9.34, 12.443], [8.52, 2.298, 7.958], [8.42, 2.517, 10.71], [9.985, 2.491, 12.777], [2.857, 6.079, 7.802], [4.365, 0.227, 10.718], [2.444, 6.127, 11.998], [5.491, 1.08, 14.184], [9.09, 7.317, 11.199], [2.146, 9.329, 9.921], [10.346, 3.455, 6.237], [1.143, 9.414, 5.549], [4.903, 2.554, 14.091], [9.338, 8.902, 11.122], [4.306, 6.373, 5.681], [8.108, 4.556, 6.736], [7.948, 8.412, 7.369], [8.141, 2.042, 5.485], [6.632, 0.993, 15.405], [7.627, 2.588, 9.321], [9.251, 4.803, 11.322], [2.136, 5.879, 10.404], [5.24, 6.495, 11.261], [8.178, 8.204, 5.749], [1.05, 5.314, 14.466], [1.36, 10.481, 7.953], [1.685, 6.778, 5.555], [4.014, 1.473, 8.414], [5.844, 9.718, 9.162], [4.06, 5.786, 12.168], [8.206, 0.493, 6.038], [6.148, 6.028, 7.485], [8.854, 3.381, 12.048], [6.993, 0.261, 7.133], [0.299, 6.721, 14.836], [2.642, 0.09, 10.843], [1.627, 2.932, 8.083], [8.802, 3.104, 6.562], [10.076, 9.256, 9.699], [5.395, 8.51, 7.066], [6.852, 3.969, 8.988], [8.042, 6.203, 14.433], [4.644, 6.315, 9.746], [9.749, 0.4, 6.553], [2.838, 5.842, 6.208], [2.837, 2.489, 9.054], [8.34, 5.995, 10.725], [6.777, 5.974, 11.27], [6.639, 9.308, 7.802], [1.596, 1.596, 5.862], [7.197, 4.813, 14.301], [2.412, 4.269, 5.923], [9.535, 1.613, 15.978], [6.389, 1.587, 9.623], [9.667, 7.594, 5.559], [8.064, 9.692, 5.044], [3.286, 5.535, 9.291], [0.899, 9.18, 8.804], [7.376, 5.182, 8.054], [8.323, 6.013, 9.077], [7.65, 3.841, 13.042], [3.555, 3.91, 9.377], [4.609, 6.567, 22.145], [4.279, 8.316, 23.956], [3.13, 10.067, 23.53], [7.088, 4.817, 23.91], [4.361, 10.484, 14.498], [9.532, 8.32, 23.953], [7.13, 10.07, 21.95], [4.423, 4.141, 16.702], [0.467, 1.317, 22.423], [2.969, 7.497, 18.235], [5.723, 4.816, 22.431], [0.948, 8.28, 20.271], [3.133, 3.066, 23.528], [1.836, 4.822, 23.906], [6.271, 2.819, 18.237], [7.136, 6.561, 21.948], [5.616, 5.172, 14.273], [9.902, 10.244, 16.914], [4.606, 3.067, 22.137], [4.605, 10.07, 22.145], [9.858, 6.57, 22.14], [1.834, 1.317, 23.896], [9.531, 4.822, 23.956], [1.441, 10.098, 19.534], [8.56, 4.937, 19.981], [8.386, 6.567, 23.533], [5.722, 1.319, 22.435], [9.529, 1.313, 23.951], [8.385, 3.068, 23.538], [3.65, 2.581, 19.094], [1.881, 3.071, 21.944], [7.555, 3.044, 19.911], [1.782, 7.281, 16.53], [7.137, 3.068, 21.952], [6.015, 4.629, 20.302], [9.857, 3.071, 22.148], [1.499, 0.026, 17.441], [1.856, 3.216, 19.758], [9.851, 10.067, 22.135], [7.09, 8.317, 23.902], [1.822, 6.52, 19.746], [1.881, 10.064, 21.943], [1.886, 6.566, 21.943], [7.759, 2.409, 16.752], [4.057, 4.15, 14.875], [4.276, 1.322, 23.956], [7.96, 10.207, 19.752], [3.133, 6.566, 23.531], [0.805, 6.162, 18.019], [2.817, 0.334, 15.807], [7.224, 6.548, 19.801], [6.076, 9.789, 18.688], [0.619, 4.908, 20.294], [8.18, 8.952, 16.068], [0.472, 4.821, 22.429], [7.482, 3.9, 15.595], [1.838, 8.319, 23.9], [8.792, 3.273, 18.188], [5.579, 7.936, 20.298], [8.385, 10.066, 23.532], [7.087, 1.321, 23.911], [4.828, 4.402, 18.616], [8.229, 8.206, 19.802], [4.278, 4.813, 23.951], [0.471, 8.321, 22.425], [5.719, 8.318, 22.432], [2.314, 2.207, 15.116], [6.032, 1.364, 20.343], [7.943, 0.463, 17.655], [1.078, 1.395, 20.267], [3.48, 9.856, 19.354], [9.925, 10.076, 18.886], [6.105, 9.717, 11.614], [4.788, 8.12, 18.611], [2.378, 8.758, 15.22], [0.344, 2.165, 14.556], [4.709, 0.899, 18.955], [2.324, 10.451, 12.376], [0.033, 8.302, 16.663], [4.448, 0.652, 16.995], [8.638, 1.464, 20.334], [0.138, 4.115, 14.949], [9.896, 4.787, 18.565], [0.724, 0.112, 14.769], [5.145, 8.388, 16.806], [8.696, 6.012, 17.604], [2.425, 5.574, 15.372], [6.32, 0.662, 12.841], [1.302, 9.125, 13.467], [7.905, 9.632, 10.941], [8.966, 7.075, 15.963], [2.04, 7.582, 12.476], [3.17, 4.995, 19.62], [0.749, 3.531, 18.206], [6.407, 9.878, 16.627], [5.212, 8.039, 11.76]]}, "structure_after_r2SCAN": {"cell_angstrom": [10.5, 10.5, 29.0], "elements": "O Si Si O O Si Si O O Si O O O O O O Si Si O O O O O Si O O O O O Si O O Si Si Si O O O O O Si O Si O O Si O Si O O O O O O Si Si Si O Si O Si O O O O O Si Si Si O O O O O Hf O O O O O Hf O Hf O Hf O O O O Hf O O O O O Hf O Hf Hf O Hf O O Hf Hf O O O O Hf O O Hf O O Hf Hf O Hf Hf O Hf Hf O O O Hf O O O O Hf O Hf O O Hf Hf O O O O O O Sn Ti O Sn Sn O O O O O Ti O O O O O Sn O Sn O O O Sn O", "tags": "100010010110110111110011000011111010011100101100100110011100101100100111222212212121221211222221122221211212112212211212111111212112211222111111111111111111111111111111", "positions_angstrom": [[2.261, 1.595, 10.263], [0.858, 0.258, 6.43], [0.683, 7.931, 6.083], [0.767, 7.976, 7.713], [5.885, 6.316, 18.074], [5.648, 7.048, 6.337], [1.409, 3.101, 6.496], [1.614, 5.038, 12.8], [6.904, 7.275, 5.285], [5.109, 0.713, 9.312], [10.088, 9.353, 12.412], [8.52, 2.298, 7.958], [8.438, 2.488, 10.681], [10.128, 2.544, 12.638], [2.857, 6.079, 7.802], [4.355, 0.219, 10.713], [2.422, 6.133, 11.904], [5.635, 1.181, 13.971], [9.176, 7.291, 11.16], [2.151, 9.327, 9.903], [10.346, 3.455, 6.237], [1.143, 9.414, 5.549], [5.02, 2.641, 13.861], [9.325, 8.888, 11.09], [4.306, 6.373, 5.681], [8.108, 4.556, 6.736], [7.948, 8.412, 7.369], [8.141, 2.042, 5.485], [6.777, 1.065, 15.168], [7.622, 2.582, 9.317], [9.285, 4.788, 11.181], [2.133, 5.888, 10.318], [5.251, 6.48, 11.263], [8.178, 8.204, 5.749], [1.102, 5.334, 14.326], [1.36, 10.481, 7.953], [1.685, 6.778, 5.555], [4.012, 1.467, 8.405], [5.83, 9.72, 9.145], [4.034, 5.76, 12.128], [8.206, 0.493, 6.038], [6.148, 6.028, 7.485], [8.939, 3.39, 11.964], [6.993, 0.261, 7.133], [0.378, 6.759, 14.655], [2.638, 0.094, 10.823], [1.627, 2.932, 8.083], [8.802, 3.104, 6.562], [10.064, 9.285, 9.676], [5.395, 8.51, 7.066], [6.852, 3.969, 8.988], [8.179, 6.284, 14.297], [4.669, 6.298, 9.739], [9.749, 0.4, 6.553], [2.838, 5.842, 6.208], [2.845, 2.488, 9.046], [8.366, 6.01, 10.682], [6.807, 6.001, 11.246], [6.639, 9.308, 7.802], [1.596, 1.596, 5.862], [7.315, 4.91, 14.192], [2.412, 4.269, 5.923], [9.662, 1.659, 15.765], [6.383, 1.586, 9.594], [9.667, 7.594, 5.559], [8.064, 9.692, 5.044], [3.314, 5.528, 9.27], [0.899, 9.18, 8.804], [7.376, 5.182, 8.054], [8.314, 6.05, 9.038], [7.781, 3.872, 12.988], [3.576, 3.904, 9.356], [4.846, 6.536, 21.869], [4.516, 8.285, 23.68], [3.367, 10.036, 23.254], [7.324, 4.786, 23.634], [4.542, 10.52, 14.192], [9.769, 8.288, 23.677], [7.367, 10.039, 21.674], [4.543, 4.181, 16.445], [0.703, 1.286, 22.148], [3.172, 7.47, 17.969], [5.96, 4.785, 22.156], [1.158, 8.241, 19.992], [3.37, 3.035, 23.252], [2.072, 4.791, 23.63], [6.453, 2.812, 17.994], [7.373, 6.53, 21.672], [5.746, 5.288, 14.053], [10.066, 10.286, 16.69], [4.843, 3.036, 21.861], [4.842, 10.038, 21.87], [10.094, 6.539, 21.864], [2.071, 1.286, 23.62], [9.768, 4.791, 23.681], [1.624, 10.075, 19.281], [8.818, 4.904, 19.768], [8.623, 6.536, 23.257], [5.958, 1.288, 22.159], [9.766, 1.282, 23.676], [8.622, 3.037, 23.262], [3.88, 2.555, 18.839], [2.118, 3.04, 21.668], [7.781, 3.029, 19.657], [1.945, 7.297, 16.344], [7.373, 3.036, 21.676], [6.254, 4.63, 20.013], [10.094, 3.04, 21.872], [1.693, 0.05, 17.199], [2.089, 3.18, 19.502], [10.088, 10.036, 21.859], [7.327, 8.286, 23.626], [2.049, 6.493, 19.502], [2.118, 10.033, 21.667], [2.122, 6.535, 21.668], [7.902, 2.452, 16.526], [4.184, 4.254, 14.632], [4.512, 1.29, 23.68], [8.129, 10.206, 19.533], [3.37, 6.535, 23.255], [0.987, 6.144, 17.761], [2.979, 0.333, 15.57], [7.49, 6.516, 19.495], [6.256, 9.743, 18.416], [0.855, 4.88, 20.019], [8.355, 9.001, 15.814], [0.709, 4.79, 22.153], [7.526, 4.038, 15.517], [2.075, 8.288, 23.624], [8.985, 3.292, 17.93], [5.774, 7.886, 19.996], [8.621, 10.035, 23.256], [7.324, 1.29, 23.635], [5.049, 4.394, 18.359], [8.421, 8.209, 19.568], [4.514, 4.782, 23.675], [0.707, 8.289, 22.149], [5.956, 8.287, 22.156], [2.448, 2.208, 14.868], [6.278, 1.287, 20.05], [8.093, 0.488, 17.414], [1.3, 1.376, 19.997], [3.655, 9.829, 19.076], [10.105, 10.083, 18.646], [6.084, 9.697, 11.656], [5.028, 8.067, 18.315], [2.527, 8.782, 15.014], [0.489, 2.2, 14.402], [4.89, 0.85, 18.71], [2.296, 10.461, 12.345], [0.199, 8.332, 16.488], [4.62, 0.648, 16.73], [8.863, 1.456, 20.066], [0.229, 4.137, 14.873], [10.132, 4.757, 18.347], [0.804, 0.124, 14.651], [5.355, 8.391, 16.48], [8.822, 6.078, 17.492], [2.53, 5.62, 15.13], [6.475, 0.797, 12.607], [1.289, 9.092, 13.392], [7.843, 9.498, 10.885], [9.108, 7.124, 15.841], [2.039, 7.6, 12.344], [3.387, 4.968, 19.348], [0.967, 3.505, 17.95], [6.581, 9.913, 16.375], [5.181, 8.027, 11.761]]}, "run_times": ["melt and quench of 2 cells with the learned potential PET-MAD, 64 runs (168 atoms): 2,033 to 5,583 s each on 4 vCPUs (AMD EPYC, Intel Xeon).", "r²SCAN relaxation, 127 runs (168 atoms): 109 to 1,089 s each on 16 vCPUs (AMD EPYC, Intel Xeon).", "HSE06 single point, 3 runs (168 atoms): 490 to 1,494 s each on 16 vCPUs (AMD EPYC, Intel Xeon)."]}